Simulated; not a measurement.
{"formula": "Zr2FeGa8", "space_group": "P4/mmm", "property": "Bader charges", "method": {"name": "r²SCAN, with Bader's analysis of the density", "program": "our DFT code", "known_error": "In our tests on over 100 crystals, our DFT code's and VASP's mean charges of an element differed by 0.01 e in the median, and by about 0.3 e at most, in perchlorates, where our DFT code's match a calculation with all the electrons."}, "notes": ["Sites are numbered by element in the order of the structure's list, and are given only where an element's atoms differ by 0.05 e or more.", "A Bader charge is not an oxidation state: in a salt it's usually smaller, and in an alloy it also counts how the atoms share the space.", "Our own script averages the atoms' charges, and gives any maximum of the density on a bond between two like atoms of a non-metal or metalloid to those atoms.", "Electrons between the atoms, as in an electride, count as an atom's unless the density has a maximum there.", "The remaining notes are on the crystal's structure and ground state.", "r²SCAN puts the magnetic metals Cr, Fe and Co too low in energy beside many of their compounds, so one that has been made can seem unstable, most of all where that element is among its competing phases.", "r²SCAN can give a metal moments that are too large, or that the real one lacks, and can choose the wrong order."], "structure": {"cell": {"a": 4.093, "c": 10.806}, "sites": [["Zr", "2g", 0, 0, 0.3118], ["Fe", "1a", 0, 0, 0], ["Ga", "2e", 0, 0.5, 0.5], ["Ga", "2h", 0.5, 0.5, 0.3095], ["Ga", "4i", 0, 0.5, 0.1208]], "relaxed_in": "r²SCAN", "starting_structure": "a calculated one, made by putting other elements into a structure from the Materials Project or the Crystallography Open Database and relaxing it with the learned potential PET-OMat"}, "values": {"mean_charges_e": {"Zr": 1.32, "Fe": -0.31, "Ga": -0.29}, "charges_of_unlike_sites_e": {"Ga1": -0.45, "Ga2": -0.47, "Ga3": -0.12}, "mean_basin_volumes_Å3": {"Zr": 14.8, "Fe": 13.1, "Ga": 17.3}}, "ground_state": {"method": "r²SCAN", "program": "our DFT code", "energy_above_hull_meV_per_atom": 19, "magnetic_order": "antiferromagnetic"}, "run_times": {"this_property": ["Our DFT code, r²SCAN single point with Bader charges (22 atoms, 243 k-points, spin-polarised): 66 s on 16 vCPUs (AMD EPYC)."]}}